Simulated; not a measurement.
{"formula": "Rb7H5Se", "space_group": "Cmcm", "property": "relaxed structure and formation energy", "method": {"name": "r²SCAN+rVV10", "program": "dft"}, "notes": ["A learned potential took the relaxation's first steps, and DFT finished it. No distortion of lower symmetry was looked for, except any that an order of spins or orbitals brings, so the crystal may be unstable against one.", "The hull is built from a list of measured and predicted phases of these elements, in the same method. Most of those were relaxed by a learned potential and then loosely by DFT, which in a few left the potential's cell as it was.", "The formation energy leaves out zero-point energy, which matters with so much hydrogen.", "A label such as Rb1 counts that element's sites, in the structure's order.", "The formation energy is relative to bcc Rb, H₂ molecules and trigonal Se.", "Our list of phases has no other structure of this formula, so none was compared.", "The gap in r²SCAN+rVV10 is typically 20 to 30% too narrow, by our tests."], "values": {"formation_energy_eV_per_atom": -0.48, "energy_above_hull_meV_per_atom": 26, "cohesive_energy_eV_per_atom": 2.03, "band_gap_eV": 2.48, "gap_is_direct": false, "least_direct_gap_eV": 2.5, "density_g_per_cm3": 2.97, "volume_Å3_per_atom": 29.37, "magnetic_order": "none", "dimensions_of_bonding": 3, "is_polar": false, "nearest_neighbours_Å": {"Rb–H": 2.81, "Rb–Se": 3.28}, "neighbours": {"Rb1": "2 H at 2.89 Å (143° apart) and 2 Se at 3.28 Å (Se–Rb–Se 86°) [RbH₂Se₂, with angles of 86, 103 and 143°]", "Rb2": "5 H (2 at 3.01, 2 at 3.04 and 1 at 3.07 Å) and 1 Se at 3.76 Å [RbH₅Se octahedron, angles 84 to 96°]", "Rb3": "3 H (1 at 2.81 and 2 at 3.05 Å) and 2 Se at 3.38 Å (Se–Rb–Se 83°) [RbH₃Se₂ square pyramid]", "Rb4": "6 H at 2.89 to 3.08 Å [RbH₆ octahedron, angles 85 to 96°]", "H1": "6 Rb (4 at 3.01 and 2 at 3.07 Å)", "H2 and H3": "6 Rb at 2.81 to 3.08 Å", "Se": "8 Rb (2 at 3.28, 4 at 3.38 and 2 at 3.76 Å)"}, "shortest_distances_of_other_pairs_Å": {"Rb–Rb": 3.95}, "lowest_mixture_of_other_formulas": [{"formula": "RbH", "space_group": "Fm-3m", "share_of_atoms": 0.769, "formation_energy_eV_per_atom": -0.279, "structure_is_from": "the Materials Project"}, {"formula": "Rb2Se", "space_group": "Pnma", "share_of_atoms": 0.231, "formation_energy_eV_per_atom": -1.264, "structure_is_by_analogy": true}], "energy_above_that_mixture_meV_per_atom": 26}, "structure": {"cell": {"a": 4.474, "b": 13.671, "c": 24.968}, "sites": [["Rb", "4c", 0, 0.4738, 0.25], ["Rb", "8f", 0, 0.0959, 0.611], ["Rb", "8f", 0, 0.182, 0.1708], ["Rb", "8f", 0, 0.3664, 0.5337], ["H", "4a", 0, 0, 0], ["H", "8f", 0, 0.2732, 0.0701], ["H", "8f", 0, 0.4587, 0.6401], ["Se", "4c", 0, 0.7982, 0.25]], "relaxed_in": "r²SCAN+rVV10", "before_relaxation": {"source": "a calculated one from the Alexandria database", "space_group": "Cmcm", "cell": {"a": 4.499, "b": 14.058, "c": 25.205}, "sites": [["Rb", "4c", 0, 0.469, 0.25], ["Rb", "8f", 0, 0.093, 0.6101], ["Rb", "8f", 0, 0.1847, 0.1708], ["Rb", "8f", 0, 0.3659, 0.5337], ["H", "4a", 0, 0, 0], ["H", "8f", 0, 0.2742, 0.0699], ["H", "8f", 0, 0.4582, 0.6403], ["Se", "4c", 0, 0.7982, 0.25]]}}, "notes_on_the_results": {"notes": ["The Rb₂Se in the mixture lies 3 meV per atom below a measured form, which is in space group Fm-3m (COD 1535077).", "No moments survive from a start with parallel spins.", "The band gap is indirect, from the zone-boundary point k = (0, 1, 0) to Γ. The least direct gap lies at Γ. Here k is in the reciprocal axes of the conventional cell."], "on_the_method": {"known_error": "On compounds with a large volume per atom in our tests, it missed measured formation enthalpies by 0.06 eV per atom and volumes by 1.7% on average. Its competing phases and elements may have used any of our builds. Put on one zero, their energies agreed within 0.13 meV per atom in nine of ten, but about one magnetic run in fifty ended in another state."}}, "run_times": {"relaxation_and_ground_state": ["The learned potential PET-MAD, first guess at the structure, which DFT may not use (26 atoms): 18 s on 4 vCPUs (AMD EPYC).", "r²SCAN+rVV10 single point (26 atoms, 15 k-points, spin-polarised): 16 s on 16 vCPUs (Intel Xeon).", "r²SCAN+rVV10 relaxation, 2 runs (26 atoms): 19 s (15 k-points, 6 steps) and 19 s (48 k-points, 2 steps) on 16 vCPUs (Intel Xeon).", "r²SCAN+rVV10 single point with band energies, 3 runs (26 atoms, 15 k-points): from 8 s (bands at 7 k-points) to 23 s (bands at 43 k-points) on 16 vCPUs (Intel Xeon), summing to 43 s.", "Together these used 27 vCPU-minutes."]}}